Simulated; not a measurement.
{"formula": "CdInVF6", "space_group": "C2", "property": "effective masses", "method": {"name": "r²SCAN+U without spin–orbit coupling or phonons, as the bare bands' conductivity masses, averaged over each edge's carriers at 300 K", "program": "The DFT code and BoltzTraP2 26.3.1"}, "notes": ["A carrier's mass is the harmonic mean over directions.", "The distance to the next band is the least at one k-point, among the states within 0.1 eV of the edge.", "A density-of-states mass is that of one band with both spins which would hold as many carriers.", "Spin–orbit coupling on its heavy atoms can change the masses markedly.", "The moments are held in their order, which a real crystal may have lost at 300 K. Another order, even of nearly the same energy, can halve or double a heavy mass.", "These masses can depend strongly on the U, and with the same U two codes differed by a quarter in one of our tests. Real carriers in such a crystal may hop as small polarons, which are left out.", "Coordinates of k are in the reciprocal axes of the conventional cell.", "The remaining notes are on the crystal's structure and ground state.", "The crystal's structure is within 0.1 Å of space group P312.", "In our tests on five chlorides and bromides, the gap in r²SCAN with a U was up to 1.5 eV too narrow. We have tested no fluoride, whose gap may be several eV too narrow.", "r²SCAN+U can choose the wrong magnetic order, or give one to a crystal that really has none.", "With a U, an order of the d orbitals can distort a crystal far more than it really does."], "caution": "Some of these results are doubtful; see the notes after them.", "structure": {"cell": {"a": 5.666, "b": 9.898, "c": 5.575, "beta": 90.08}, "sites": [["Cd", "2a", 0, 0, 0], ["In", "2b", 0, 0.3312, 0.5], ["V", "2a", 0, 0.6682, 0], ["F", "4c", 0.1178, 0.8163, 0.1995], ["F", "4c", 0.1604, 0.5347, 0.1969], ["F", "4c", 0.2104, 0.159, 0.1915]], "relaxed_in": "r²SCAN+U (U = 1 eV on V)", "starting_structure": "a calculated one from the Alexandria database"}, "values": {"electron_mass_mₑ": 19, "electron_masses_by_direction_mₑ": {"at 17° from [101]": 10, "along b": 30, "at 18° from [10−1]": 31}, "electron_density_of_states_mass_mₑ": 7.4, "effective_density_of_conduction_states_at_300_K_per_cm3": 5.1e+20, "conduction_bottom_at": "zone-boundary point k = (0, 1, 0.5)", "distance_to_the_next_conduction_band_of_its_spin_eV": 1.2, "distance_to_the_conduction_bottom_of_the_other_spin_eV": 1.18, "hole_mass_mₑ": 5.0, "hole_masses_by_direction_mₑ": {"along [10−1]": 2.7, "along b": 5.1, "along [101]": 28}, "hole_density_of_states_mass_mₑ": 4.9, "effective_density_of_valence_states_at_300_K_per_cm3": 2.7e+20, "valence_top_at": "zone-boundary point k = (0, 1, 0.5)", "distance_to_the_next_valence_band_of_its_spin_eV": 0.1, "distance_to_the_valence_top_of_the_other_spin_eV": 0.61}, "ground_state": {"method": "r²SCAN+U", "program": "dft", "energy_above_hull_meV_per_atom": 68, "magnetic_order": "ferromagnetic", "kind_of_order_is_decided_in_this_method": false}, "notes_on_the_results": {"notes": ["The gap of these bands, 1.64 eV, is well under HSE06's, 3.23, but HSE06 can overstate the gaps of such compounds, so either may be the nearer.", "The remaining notes are on the crystal's structure and ground state.", "The crystal's relaxation began in space group P312 with 9 atoms in the primitive cell, and didn't keep that symmetry.", "The magnetic order is undecided, since the lowest states are too close to rank with confidence.", "The gap depends on the order: in r²SCAN+U and on the same k-points, another state, with opposed spins and no net moment, has a gap that is 0.12 eV wider."], "on_the_method": {"known_error": "We have no test on magnets or on bands as narrow as its electrons' and holes', whose masses depend strongly on the functional and the U, and whose real carriers often hop as small polarons."}}, "run_times": {"this_property": ["r²SCAN+U single point with band energies, 4 runs (9 atoms, 288 k-points, spin-polarised): from 30 s (bands at 107 k-points) to 82 s (bands at 320 k-points) on 16 vCPUs (Intel Xeon), summing to 3.9 min.", "BoltzTraP2, band interpolation and Boltzmann transport (9 atoms, 3 bands, 356 irreducible k-points): 3 s on 4 vCPUs (AMD EPYC).", "Together these used 62 vCPU-minutes."]}}